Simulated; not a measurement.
{"formula": "Sc4Ir2Cu3", "space_group": "P-3m1", "property": "Bader charges", "method": {"name": "r²SCAN, with Bader's analysis of the density", "program": "our DFT code", "known_error": "In our tests on over 100 crystals, our DFT code's and VASP's mean charges of an element differed by 0.01 e in the median, and by about 0.3 e at most, in perchlorates, where our DFT code's match a calculation with all the electrons."}, "notes": ["Sites are numbered by element in the order of the structure's list, and are given only where an element's atoms differ by 0.05 e or more.", "A Bader charge is not an oxidation state: in a salt it's usually smaller, and in an alloy it also counts how the atoms share the space.", "Our own script averages the atoms' charges, and gives any maximum of the density on a bond between two like atoms of a non-metal or metalloid to those atoms.", "Electrons between the atoms, as in an electride, count as an atom's unless the density has a maximum there.", "The values leave out spin–orbit coupling."], "structure": {"cell": {"a": 4.424, "c": 8.687}, "sites": [["Sc", "2c", 0, 0, 0.3275], ["Sc", "2d", "1/3", "2/3", 0.1108], ["Ir", "2d", "1/3", "2/3", 0.7843], ["Cu", "1a", 0, 0, 0], ["Cu", "2d", "1/3", "2/3", 0.4768]], "relaxed_in": "r²SCAN", "starting_structure": "a calculated one from the Alexandria database"}, "values": {"mean_charges_e": {"Sc": 1.54, "Ir": -2.15, "Cu": -0.62}, "charges_of_unlike_sites_e": {"Cu1": -0.73, "Cu2": -0.57}, "mean_basin_volumes_Å3": {"Sc": 10.6, "Ir": 27.2, "Cu": 16.9}}, "ground_state": {"method": "r²SCAN", "program": "our DFT code", "energy_above_hull_meV_per_atom": 94, "magnetic_order": "none"}, "run_times": {"this_property": ["Our DFT code, r²SCAN single point with Bader charges (9 atoms, 726 k-points): 48 s on 4 vCPUs (Intel Xeon)."]}}